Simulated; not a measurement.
{"formula": "Fe5Ni5Cu2", "space_group": "C2/m", "property": "magnetic ground state among collinear orders", "method": {"name": "r²SCAN", "program": "dft", "known_error": "On metals of V to Ni other than oxides and halides in our tests, it told rightly whether a magnet has a net moment or is an antiferromagnet in 82 of 96, made strong magnets' net moments 14% too large on average, and gave moments to 13 of 22 that have no magnetic order. Its competing phases and elements may have used any of our builds. Put on one zero, their energies agreed within 0.13 meV per atom in nine of ten, but about one magnetic run in fifty ended in another state."}, "notes": ["The moments are spins alone, and a site's is that within a sphere whose radius is about 0.4 of its atom's shortest bond.", "A label such as Fe1 counts that element's sites, in the structure's order.", "Moments that are too large can reverse the polarisation's sign, as they do in iron.", "r²SCAN puts the magnetic metals Cr, Fe and Co too low in energy beside many of their compounds, so one that has been made can seem unstable, most of all where that element is among its competing phases.", "In our tests r²SCAN made most magnetic metals' net moments too large, a few by over half. A weak moment can be several times too large, and even a large one may not be real."], "caution": "Some of these results are doubtful; see the notes after them.", "values": {"magnetic_order": "ferromagnetic", "kind_of_order_is_decided_in_this_method": true, "net_moment_μB_per_formula_unit": 17.96, "magnetisation_T": 1.55, "site_moments_μB": {"Fe1": 2.89, "Fe2": 3.01, "Fe3": 3.0, "Ni1": 0.8, "Ni2": 0.74, "Ni3": 0.74, "Cu": 0.07}, "spin_polarisation_at_fermi_level_percent": -54, "list_of_orders": [{"order": "parallel spins", "energy_meV_per_magnetic_atom": 0}, {"order": "spins opposed in none of the Fe1–Fe3 pairs at 2.50 Å, none of the Fe1–Fe2 pairs at 2.51 Å, none of the Fe2–Fe3 pairs at 2.53 Å and all of the Fe2–Fe2 pairs at 3.63 Å", "energy_meV_per_magnetic_atom": 30}, {"order": "spins opposed in none of the Fe1–Fe3 pairs at 2.50 Å, none of the Fe1–Fe2 pairs at 2.51 Å, all of the Fe2–Fe3 pairs at 2.53 Å and all of the Fe2–Fe2 pairs at 3.63 Å", "energy_meV_per_magnetic_atom": 83}, {"order": "spins opposed in all of the Fe1–Fe3 pairs at 2.50 Å, none of the Fe1–Fe2 pairs at 2.51 Å, none of the Fe2–Fe3 pairs at 2.53 Å and none of the Fe2–Fe2 pairs at 3.63 Å", "energy_meV_per_magnetic_atom": 98}]}, "structure": {"cell": {"a": 10.776, "b": 3.489, "c": 8.061, "beta": 116.88}, "sites": [["Fe", "2a", 0, 0, 0], ["Fe", "4i", 0.0819, 0, 0.7528], ["Fe", "4i", 0.2474, 0, 0.2452], ["Ni", "2d", 0, 0.5, 0.5], ["Ni", "4i", 0.332, 0, 0.9992], ["Ni", "4i", 0.4178, 0, 0.7518], ["Cu", "4i", 0.1666, 0, 0.5001]], "relaxed_in": "r²SCAN", "starting_structure": "a calculated one from the Alexandria database"}, "ground_state": {"method": "r²SCAN", "program": "dft", "energy_above_hull_meV_per_atom": 69}, "notes_on_the_results": {"notes": ["By their coarse meshes of k-points, the list's energies can be several meV off.", "The polarisation is averaged over about 0.1 eV, and is negative since it favours the minority spin.", "This is the lowest state found from 28 collinear starts. The list's distances and energies, per Fe or Ni atom, are from rougher runs with fewer k-points, on the structure relaxed from parallel spins. With the two compared states relaxed and with the full k-points, the best other state lies 29 meV per Fe or Ni atom higher. The list leaves out further states, from +98 up."]}}